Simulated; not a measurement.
{"formula": "CuMn2InSe4", "space_group": "I-42m", "property": "electronic permittivity and Born charges", "method": {"name": "HSE06 perturbation theory, with the ions held, on the structure from r²SCAN+rVV10, in its magnetic order", "program": "dft", "known_error": "In our tests of HSE06 on 15 magnetic insulators, beside four in which it gave no value or didn't finish, the electronic permittivity was typically 6% from the measured one, and no crystal's mean error was much over 10%, except in two compounds of Eu, whose values were 20 and 51% too high."}, "notes": ["The indices and the reflectance, at normal incidence, hold well below the gap and above the vibrations, and the polarisability is by Clausius and Mossotti's relation. A single permittivity is a mean over directions, and the single index and the reflectance follow from the mean electronic permittivity. The principal indices are listed lowest first, and the birefringence is their spread.", "Tensors have x along a and y in the plane of a and b, and a Born tensor is that of the atom at its site's listed position, with a row for each direction of the field.", "The structure's stability wasn't tested in HSE06.", "The remaining notes are on the crystal's structure and ground state.", "Without a U, the gap in r²SCAN+rVV10 of a compound with moments on an open d shell can be several times too narrow.", "r²SCAN+rVV10 can choose the wrong magnetic order, or give one to a crystal that really has none."], "caution": "Some of these results are doubtful; see the notes after them.", "values": {"electronic_permittivity": 6.5, "refractive_index": 2.55, "principal_refractive_indices": [2.535, 2.556, 2.556], "birefringence": 0.02, "reflectance_below_the_gap": 0.191, "electronic_polarisability_Å3_per_formula_unit": 30.0, "electronic_permittivity_tensor": [[6.53, 0, 0], [0, 6.53, 0], [0, 0, 6.43]], "born_charges_e": [{"site": "Cu", "mean": 0.92, "tensor": [[0.91, 0, 0], [0, 0.91, 0], [0, 0, 0.93]]}, {"site": "Mn", "mean": 1.85, "tensor": [[1.79, -0.22, 0], [0.22, 1.79, 0], [0, 0, 1.97]]}, {"site": "In", "mean": 2.84, "tensor": [[2.82, 0, 0], [0, 2.82, 0], [0, 0, 2.89]]}, {"site": "Se", "mean": -1.86, "tensor": [[-1.83, 0.1, 0.31], [0.1, -1.83, 0.31], [0.16, 0.16, -1.94]]}]}, "structure": {"cell": {"a": 5.783, "c": 11.627}, "sites": [["Cu", "2a", 0, 0, 0], ["Mn", "4d", 0, 0.5, 0.25], ["In", "2b", 0, 0, 0.5], ["Se", "8i", 0.2359, 0.2359, 0.1246]], "relaxed_in": "r²SCAN+rVV10", "starting_structure": "a calculated one from the Alexandria database"}, "ground_state": {"method": "r²SCAN+rVV10", "program": "dft", "energy_above_hull_meV_per_atom": 17, "magnetic_order": "antiferromagnetic"}, "notes_on_the_results": {"notes": ["Where the gap without exact exchange is narrow or closed, as it is here, HSE06's electronic permittivity can be far off."]}, "run_times": {"this_property": ["HSE06 single point (8 atoms, 75 k-points, spin-polarised): 45 s on 16 vCPUs (AMD EPYC).", "HSE06 DFPT permittivity and Born charges with their ground state (8 atoms, 75 k-points, further k-points of its own for the field's response, spin-polarised): 14 min on 32 vCPUs (AMD EPYC).", "Together these used 7.7 vCPU-hours."]}}